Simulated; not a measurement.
{"formula": "CdSe", "space_group": "Fm-3m", "property": "lattice thermal conductivity", "of": {"temperature_K": 300}, "method": {"name": "harmonic phonons by finite displacements in r²SCAN", "program": "Our DFT code for the forces and phonopy 4.13 for the interpolation, with our own scripts for the force constants and sums", "known_error": "In our tests of r²SCAN, 11 of 136 crystals with a measured structure had an imaginary mode, and in 7 crystals whose lowest mode was at 20i to 73i cm⁻¹, VASP's lay within 9 cm⁻¹ of it."}, "notes": ["The electrons are smeared by 0.15 eV, which weakens any anomaly that comes from the Fermi surface.", "In a metal an imaginary mode can depend on the functional: in our test on a compound without moments, one of about 70i cm⁻¹ in r²SCAN was a real 75 in PBEsol.", "The k-points can move a metal's low modes far: in our tests a denser mesh raised one by half in one metal, and made a large imaginary one real in another.", "The remaining notes are on the crystal's structure and ground state.", "A real form can lie above another if it is made at high pressure or temperature. DFT can also misrank two forms, as r²SCAN puts rutile above anatase, and hcp Co above bcc."], "caution": "Some of these results are doubtful; see the notes after them.", "values": {"conductivity_W_per_m_K": null}, "structure": {"cell": {"a": 5.685}, "sites": [["Cd", "4a", 0, 0, 0], ["Se", "4b", 0.5, 0.5, 0.5]], "relaxed_in": "r²SCAN", "starting_structure": "a calculated one from the Materials Project"}, "ground_state": {"method": "r²SCAN", "program": "our DFT code", "energy_above_hull_meV_per_atom": 104, "magnetic_order": "none"}, "notes_on_the_results": {"notes": ["No conductivity was calculated, since the Boltzmann equation needs every phonon to be real.", "The imaginary modes weren't calculated again with more k-points, although too few can make one where the bands are steep.", "There are imaginary modes at 2 of the 6 wavevectors that were calculated. The lowest calculated mode is 48i cm⁻¹ at L. It has 100% of its kinetic energy on Se, and moves the atoms mostly across the wavevector. Se moves furthest. So the crystal, as calculated, would distort at 0 K, unless zero-point motion prevents it. Heat can make such a structure stable, which harmonic phonons can't show.", "The remaining notes are on the crystal's structure and ground state.", "The crystal lies 104 meV per atom above another structure of this formula, a measured one (COD 9016056) in space group P6_3mc.", "The ground state's bands, in r²SCAN, touch or overlap only slightly, and that functional can close a real gap."]}, "run_times": {"this_property": ["Our DFT code, r²SCAN single point (2 atoms, 6,912 k-points): 9 s on 4 vCPUs (AMD EPYC).", "Our DFT code, r²SCAN single point, 8 runs: from 18 s (4 atoms, 3,456 k-points) to 1.9 min (8 atoms, 1,728 k-points) on 16 vCPUs (AMD EPYC), summing to 7.2 min.", "phonopy, phonon spectrum and thermal properties from given force constants (2 atoms): 1 s on 4 vCPUs (AMD EPYC).", "phonopy, phonon density of states from given force constants (2 atoms): 2 s on 4 vCPUs (AMD EPYC).", "Together these used 1.9 vCPU-hours."]}}